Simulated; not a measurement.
{"formula": "KLaTe2", "space_group": "R-3m", "property": "doping limits", "method": {"name": "r²SCAN+rVV10 supercells of the charged native defects, at one k-point, corrected for their size, and set against HSE06's band edges", "program": "VASP 6.6.1, with our DFT code for the band edges and the permittivity, and pydefect 0.10.1 for the correction", "known_error": "Where two crystals' limits differed by 0.75 eV or more, the one with the lower value had reached the higher measured carrier density in 26 of 26 p-type pairs, mostly against three oxides, and 36 of 47 n-type ones, and in wide gaps the limits can be too hopeful by 0.7 eV or more."}, "notes": ["The limits are from vacancies of K, La and Te; interstitial K, La and Te; the antisites Te on K, Te on La, K on Te, La on Te, La on K and K on La. Net charges are in brackets, with any spin. With its electrons paired, each is taken at its usual charges, or, if it has none, at growing charges of both signs, up to one that is too great for it, and beyond 4 only as far as its ions' full charges lead. Unpaired electrons are tried where one of those states has a level for them. A listed state needn't be the defect's stable one anywhere in the gap, and at a high charge may include carriers that the host traps beside it. The supercell has 48 atoms, and its images lie 12.7 Å apart. There, at one mean-value k-point, away from Γ, VASP relaxed 69 defect structures with PBEsol, and then, with r²SCAN+rVV10, each defect's best at each charge that it held. A relaxation stops, often at its first step in the second functional, once it is predicted to gain under 4 meV more in the first or 8 meV in the second, and that gain is counted. One that runs out of steps may have up to 50 meV left. The size correction (after Kumagai and Oba) uses a static permittivity of 7.5 to 13.7 by axis.", "A limit is the Fermi level at which the first of these native defects costs nothing, and says nothing of whether a dopant dissolves or is shallow.", "The remaining notes are on the crystal's structure and ground state.", "The gap in r²SCAN+rVV10 is typically 20 to 30% too narrow, by our tests.", "With spin–orbit coupling a gap in r²SCAN+rVV10 is usually too narrow, so it needn't be nearer the real one than the gap without."], "structure": {"cell": {"a": 4.686, "c": 24.219}, "sites": [["K", "3a", 0, 0, 0], ["La", "3b", 0, 0, 0.5], ["Te", "6c", 0, 0, 0.2402]], "relaxed_in": "r²SCAN+rVV10", "starting_structure": "a measured one from the Crystallography Open Database"}, "values": {"host_band_gap_eV": 2.2, "p_type_limit_above_valence_band_eV": 0.29, "n_type_limit_below_conduction_band_eV": -0.4, "growth_for_these_limits": "the best for each doping"}, "ground_state": {"method": "r²SCAN+rVV10", "program": "our DFT code", "energy_above_hull_meV_per_atom": 0, "magnetic_order": "none"}, "notes_on_the_results": {"notes": ["Aligned by the mean electrostatic potential, HSE06's valence-band top lies 0.18 eV below r²SCAN+rVV10's, and its conduction-band bottom 0.11 eV above r²SCAN+rVV10's, whose gap is 1.91 eV with the supercell's settings. These values leave out spin–orbit coupling, which narrows the ground state's gap by 0.25 eV. The chemical potentials are bounded by the crystal's competing phases, calculated in our DFT code with r²SCAN+rVV10 at 0 K. Any lower form of its own formula is ignored.", "p-type limit: 0.29 eV, counted from the valence-band top into the gap. With the Fermi level there, La on K (2+) costs nothing. By HSE06's edges that is too near the edge to tell whether p-type doping is hindered. This is in the growth that favours p-type doping most, with chemical potentials, counted from the elements at 0 K, of −1.79 eV for K, −4.72 eV for La and −0.24 eV for Te, in equilibrium with solid K₂Te₃ from the Materials Project and solid K₂Te₂ (structure by analogy). The limit depends on how stable solid K₂Te₂ really is, for which only a predicted structure was used.", "In that growth, with the Fermi level at the valence-band top, the formation energies, in the order in which the donors would pin it, are −0.58 eV for La on K (2+), 0.19 eV for Te on La (+), 1.00 eV for Te on K (3+), 0.82 eV for the Te vacancy (2+), 1.25 eV for Te on K (2+, spin 1/2), 1.98 eV for K on Te (3+), 2.32 eV for interstitial La (3+), 0.87 eV for interstitial K (+), 5.93 eV for La on Te (5+), 2.66 eV for K on Te (2+, spin 1/2), 1.37 eV for Te on K (+), 5.83 eV for La on Te (4+, spin 1/2), 3.37 eV for interstitial La (2+, spin 1/2), 6.30 eV for La on Te (3+, spin 1), 7.24 eV for La on Te (2+, spin 3/2), 4.42 eV for K on Te (+) and 8.65 eV for La on Te (+, spin 1). Where a defect costs more at a greater charge, by these energies it never takes that charge with the Fermi level in the gap. For a lower form of La on Te (5+) there is only a rough estimate from PBEsol, by which it would pin the Fermi level later. La on K (2+) has 6 Te at 3.31 Å, where K had 6 Te at 3.52 Å.", "n-type limit: −0.40 eV, counted from the conduction-band bottom into the gap, and so inside the band. Only with the Fermi level there would K on La (2−) cost nothing. This is in the growth that favours n-type doping most, with chemical potentials, counted from the elements at 0 K, of −0.32 eV for K, −0.71 eV for La and −2.98 eV for Te, in equilibrium with solid K₂Te from the Materials Project and solid LaTe from the Materials Project.", "In that growth, with the Fermi level at the conduction-band bottom, the formation energies, in the order in which the acceptors would pin it, are 0.80 eV for K on La (2−), 3.06 eV for the La vacancy (3−), 1.36 eV for the K vacancy (−), 5.56 eV for Te on K (3−), 4.14 eV for La on Te (2−, spin 1/2), 6.26 eV for Te on La (3−), 4.25 eV for interstitial Te (2−), 4.31 eV for the La vacancy (2−, spin 1/2), 2.73 eV for K on La (−, spin 1/2), 6.92 eV for Te on La (2−, spin 1/2), 3.85 eV for La on Te (−), 4.55 eV for interstitial Te (−, spin 1/2), 4.93 eV for Te on K (−) and 7.62 eV for Te on La (−). Where a defect costs more at a greater charge, by these energies it never takes that charge with the Fermi level in the gap. K on La (2−) has 6 Te at 3.43 Å, where La had 6 Te at 3.24 Å.", "Te on K (4+), Te on La (3+) and Te on La (2+) are left out, since each doesn't hold that charge here, and takes electrons from the valence band or from distant atoms. The Te vacancy (2−), the Te vacancy (−), Te on K (2−), Te on La (5−), Te on La (4−), K on Te (−) and La on Te (3−) are left out, since each doesn't hold that charge here, and gives electrons to the conduction band or to distant atoms. Whether a defect holds a charge was tested only in PBEsol or r²SCAN, so a state that is left out might be held with the Fermi level between r²SCAN's band edge and HSE06's. The n-type limit lies beyond r²SCAN's own band edge, so such a state could pin the Fermi level sooner. One of the runs for La on Te (3+, spin 1) gave no usable energy, so a cheaper form may have been missed. A hole or an electron in a wide orbital that is made of a band's own states is taken to move with that band's edge from r²SCAN to HSE06. The formation energies above include that change, which is 0.18 eV for K on La (−, spin 1/2)."]}, "run_times": {"this_property": ["Our DFT code, r²SCAN single point, 2 runs (4 atoms): 5 s (64 k-points) and 7 s (256 k-points) on 4 vCPUs (AMD EPYC).", "Our DFT code, r²SCAN single point with band energies, 2 runs (4 atoms, 64 k-points): 5 s (bands at 13 k-points) and 7 s (bands at 48 k-points) on 4 vCPUs (AMD EPYC).", "Our DFT code, HSE06 single point with band energies (4 atoms, 64 k-points, bands at 1 k-point): 24 s on 16 vCPUs (AMD EPYC).", "Our DFT code, r²SCAN single point with band energies (4 atoms, 108 k-points, bands at 4 k-points): 6 s on 4 vCPUs (AMD EPYC).", "Our DFT code, r²SCAN DFPT Γ-point phonons, permittivity and Born charges with their ground state (4 atoms, 108 k-points, further k-points of its own for the field's response): 29 s on 4 vCPUs (AMD EPYC).", "pydefect, finite-size charge corrections, 102 runs: 2 to 3 s each on 4 vCPUs, summing to 4.2 min.", "Its runs, timed or not, include those on the perfect crystal, and any on an element, but not those behind its hull of competing phases."]}}